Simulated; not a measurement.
{"formula": "Y2MnIr3P4", "space_group": "P-4m2", "property": "relaxed structure and formation energy", "method": {"name": "r²SCAN", "program": "dft", "known_error": "On magnetic metals in our tests, it missed measured formation enthalpies by 0.08 eV per atom and volumes by 2% on average. Its competing phases and elements may have used any of our builds. Put on one zero, their energies agreed within 0.13 meV per atom in nine of ten, but about one magnetic run in fifty ended in another state."}, "notes": ["A learned potential took the relaxation's first steps, and DFT finished it. No distortion of lower symmetry was looked for, except any that an order of spins or orbitals brings, so the crystal may be unstable against one.", "The values with spin–orbit coupling rest on a further run, with no atom moved and the spins started along c. All the others leave it out.", "The hull is built from a list of measured and predicted phases of these elements, in the same method. Most of those were relaxed by a learned potential and then loosely by DFT, which in a few left the potential's cell as it was.", "In our tests the cohesive energies of 22 transition metals missed by 0.4 eV per atom on average, and a compound carries its elements' errors in proportion.", "The states at the Fermi level are averaged over about 0.1 eV.", "A label such as Ir1 counts that element's sites, in the structure's order.", "Our list of phases has no other structure of this formula, so none was compared.", "A non-collinear magnetic order, of which none was calculated, may be lower.", "r²SCAN can give a metal moments that are too large, or that the real one lacks, and can choose the wrong order."], "caution": "Some of these results are doubtful; see the notes after them.", "values": {"formation_energy_eV_per_atom": -1.068, "energy_above_hull_meV_per_atom": 75, "cohesive_energy_eV_per_atom": 5.71, "band_gap_eV": 0.0, "states_at_fermi_level_per_eV_per_atom": 0.32, "unenhanced_sommerfeld_coefficient_mJ_per_K2_per_mol_of_atoms": 0.75, "density_g_per_cm3": 9.54, "volume_Å3_per_atom": 16.25, "magnetic_order": "antiferromagnetic", "kind_of_order_is_decided_in_this_method": true, "net_moment_μB_per_formula_unit": 0.0, "formation_energy_with_spin_orbit_eV_per_atom": -1.06, "band_gap_with_spin_orbit_eV": 0.0, "states_at_fermi_level_with_spin_orbit_per_eV_per_atom": 0.32, "dimensions_of_bonding": 3, "is_polar": false, "nearest_neighbours_Å": {"Ir–P": 2.33, "Mn–P": 2.45, "Y–P": 3.08}, "neighbours": {"Y": "8 P (4 at 3.08 and 4 at 3.14 Å), 7 Ir (4 at 3.16, 2 at 3.23 and 1 at 3.36 Å) and 2 Mn at 3.23 Å [1 more P at 3.81 Å]", "Mn": "4 P at 2.45 Å, 4 Ir at 2.92 Å and 4 Y at 3.23 Å [MnP₄ tetrahedron, angles 107 to 115°]", "Ir1": "4 P at 2.45 Å, 4 Mn at 2.92 Å and 4 Y at 3.23 Å [IrP₄ tetrahedron, angles 107 to 115°]", "Ir2": "5 P (4 at 2.33 and 1 at 2.37 Å) and 5 Y (4 at 3.16 and 1 at 3.36 Å) [distorted IrP₅ square pyramid]", "P1 and P2": "4 Ir at 2.33 Å and 4 Y at 3.08 Å", "P3": "3 Ir (1 at 2.37 and 2 at 2.45 Å), 2 Mn at 2.45 Å and 4 Y at 3.14 Å"}, "shortest_distances_of_other_pairs_Å": {"Ir–Ir": 3.63}, "lowest_mixture_of_other_formulas": [{"formula": "Y4Ir8P7", "space_group": "P2_1/m", "share_of_atoms": 0.292, "formation_energy_eV_per_atom": -1.161, "structure_is_by_analogy": true}, {"formula": "YP", "space_group": "Fm-3m", "share_of_atoms": 0.277, "formation_energy_eV_per_atom": -1.872, "structure_is_from": "the Materials Project"}, {"formula": "IrP2", "space_group": "P2_1/c", "share_of_atoms": 0.231, "formation_energy_eV_per_atom": -0.829, "structure_is_from": "the Materials Project"}, {"formula": "MnIr", "space_group": "P4/mmm", "share_of_atoms": 0.2, "formation_energy_eV_per_atom": -0.471, "structure_is_by_analogy": true}], "energy_above_that_mixture_meV_per_atom": 75}, "structure": {"cell": {"a": 4.128, "c": 9.534}, "sites": [["Y", "2g", 0, 0.5, 0.2607], ["Mn", "1a", 0, 0, 0], ["Ir", "1b", 0.5, 0.5, 0], ["Ir", "2g", 0, 0.5, 0.6128], ["P", "1c", 0.5, 0.5, 0.5], ["P", "1d", 0, 0, 0.5], ["P", "2g", 0, 0.5, 0.8613]], "relaxed_in": "r²SCAN", "before_relaxation": {"source": "a calculated one from the Alexandria database", "space_group": "P-4m2", "cell": {"a": 4.138, "c": 9.357}, "sites": [["Y", "2g", 0, 0.5, 0.2579], ["Mn", "1a", 0, 0, 0], ["Ir", "1b", 0.5, 0.5, 0], ["Ir", "2g", 0, 0.5, 0.6182], ["P", "1c", 0.5, 0.5, 0.5], ["P", "1d", 0, 0, 0.5], ["P", "2g", 0, 0.5, 0.8739]]}}, "notes_on_the_results": {"notes": ["Through its 8 P, Y shares faces with 4 Y and 5 Ir, edges with 4 Y, 2 Mn and 2 Ir, and corners with 4 Y, 4 Mn and 8 Ir. Through its 4 P, Mn shares edges with 4 Y and 4 Ir, and corners with 8 Y, 4 Mn (Mn–P–Mn 115°) and 4 Ir. Through its 4 P, Ir1 shares edges with 4 Y and 4 Mn, and corners with 8 Y and 8 Ir (Ir–P–Ir 115 to 123°). Through its 5 P, Ir2 shares faces with 5 Y, edges with 4 Ir, and corners with 4 Y, 2 Mn and 6 Ir (Ir–P–Ir 123 to 125°).", "The formation energy is relative to hcp Y (ferromagnetic in r²SCAN, unlike the real metal; the moments lower that metal by about 40 meV per Y atom), antiferromagnetic δ-Mn (lower in r²SCAN than its usual form), fcc Ir and black P (measured enthalpies usually start from red P or else from white P, which lies higher).", "In its magnetic order, a distortion shifts atoms by up to 0.02 Å, which is averaged out in the structure that is given."]}, "run_times": {"relaxation_and_ground_state": ["The learned potential PET-OMat, first guess at the structure, which DFT may not use (10 atoms): 9 s on 4 vCPUs (AMD EPYC).", "r²SCAN single point, 9 runs (spin-polarised): from 12 s (10 atoms, 64 k-points) to 52 s (20 atoms, 108 k-points, light settings) on 4 vCPUs (AMD EPYC), summing to 4.3 min.", "r²SCAN single point, 9 runs (spin-polarised): from 14 s (20 atoms, 108 k-points, light settings) to 3.2 min (40 atoms, 288 k-points) on 16 vCPUs (AMD EPYC), summing to 11 min.", "r²SCAN relaxation, 4 runs (spin-polarised): from 13 s (10 atoms, 256 k-points, 6 steps) to 1.7 min (40 atoms, 60 k-points, 5 steps) on 16 vCPUs (AMD EPYC), summing to 4.3 min.", "r²SCAN single point with band energies (40 atoms, 288 k-points, bands at 82 k-points, spin-polarised): 5.5 min on 16 vCPUs (AMD EPYC).", "r²SCAN single point with density of states (40 atoms, 36 k-points, 288-point k-mesh for the density of states, spin-polarised): 1.7 min on 16 vCPUs (AMD EPYC).", "r²SCAN+SOC single point with density of states (40 atoms, 36 k-points, 288-point k-mesh for the density of states): 5.5 min on 16 vCPUs (AMD EPYC).", "Together these used 7.8 vCPU-hours."]}}